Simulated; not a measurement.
{"material": "SrGeO₃/LaAlO₃ on LaAlO₃(001)", "family": "junctions of perovskite oxides", "design": {"substrate": "LaAlO3", "face": "001", "first": "SrGeO3", "second": "LaAlO3"}, "junction": "SrGeO₃/LaAlO₃ on LaAlO₃(001)", "structure": "perovskite", "substrate": "LaAlO₃", "face": "(001)", "method": {"program": "dft", "version": "0.2.0 for most permittivities and relaxations of superlattices", "settings": "PAW at 520 eV. Each layer is relaxed in r²SCAN as a strained bulk crystal. Its band edges are those of a dielectric-dependent hybrid, which is PBE0 with its share of exact exchange set once to the inverse of the layer's electronic permittivity in r²SCAN. r²SCAN adds the shifts from a finer k-mesh and from spin–orbit coupling. The potentials at the atoms of an r²SCAN superlattice line up the two layers, whose middles are held while the interfaces relax, and the barriers are the mean of its two interfaces'."}, "check_against_measurements": {"summary": "The barrier for holes was compared with five measured junctions (Schafranek et al., 2011; Treske et al., 2015; Baniecki et al., 2017; Kim et al., 2019; Hoffmann et al., 2026), which are too few for a verdict. Two of the five are photoemission values that their authors think 0.3 and 0.4 eV too small, and two more junctions were left out since laboratories disagree. Its mean error was 0.58 eV in a value, more than the measured values' mean size of 0.34 eV, and 0.43 eV in a change between two junctions, which beats predicting no change (0.73 eV) only through one of the five. Two barriers calculated as 1.1 eV were measured as 0.16 and 0.30 eV, and one calculated as −0.54 eV as 0.15 eV. HSE06, which hadn't been chosen beforehand, did better on the same five, with 0.37 eV in a value and 0.16 eV in a change. The barrier for electrons did worse than predicting no change, with a mean error of 1.2 eV on six junctions, whose values were derived from valence offsets and gaps, or from tunnelling fits that their authors call underestimates (Kim et al., 2017 and 2019; Cho et al., 2021). Alloys and the gaps are unchecked.", "properties": {"barrier for holes": {"bar": "missed, with too few cases, an error in a change of 0.43 eV, against a bar of 0.35 and 0.73 for predicting no change, and an error in a value of 0.58 eV, against a bar of 0.17", "least_change_taken_as_resolved": "0.75 eV"}}, "failed": {"barrier for electrons": "an error in a change of 0.83 eV, against a bar of 0.13 and 0.27 for predicting no change"}}, "warnings": "An alloy is one small ordered cell, the interfaces are undoped, and the atoms don't vibrate. Whether a layer could be grown, or would relax its strain, separate or take another structure, is untested. Each bulk layer keeps a centre of inversion, so a ferroelectric is calculated unpolarised. The superlattice's free planes can polarise. In five junctions with a titanate, barring their moves in the plane changed the r²SCAN line-up by up to 0.05 eV. Relaxed in the DFT code's r²SCAN, eleven alloys' lattice constants lay from 0.1% below to 0.8% above the interpolated ones, so an alloy's strains can be out by that much. Two B cations in equal amounts are in rock-salt order, whose gap may be far from a random alloy's. The layers share an AO plane at one interface and a BO₂ plane at the other, and the barriers are the mean of the two. Those planes leave no charge even where the cations' valences differ, so any electron gas is left out.", "definitions": "The barrier for electrons is the second layer's conduction edge less the first's, and that for holes is the first's valence edge less the second's. Of the four methods, the last is the result, and the only one that the check against measurements speaks of. The substrate only sets the lattice in the plane. Strain is positive under tension, against a lattice that in an alloy is interpolated linearly between calculated ones.", "barriers_from_the_first_layer_into_the_second_eV": {"r²SCAN": {"electrons": 3.175, "holes": 0.063}, "HSE06": {"electrons": 3.086, "holes": -0.014}, "dielectric-dependent hybrid": {"electrons": 3.117, "holes": -0.059}, "that hybrid with spin–orbit coupling": {"electrons": 3.118, "holes": -0.058}}, "calculated_alignment": "between straddling and staggered, as one barrier is under 0.1 eV", "layers": [{"material": "SrGeO₃", "is_an_ordered_model_of_an_alloy": false, "strains_along_the_cell_vectors_in_the_plane_percent": [-0.28, -0.28], "principal_strains_in_the_plane_percent": [-0.28, -0.28], "strain_along_the_growth_percent": 0.21, "mean_bonds_A": {"Ge–O": 1.899}, "mean_B_O_B_angles_degrees": {"in the plane": 179.1, "across the plane": 178.7}, "electronic_permittivity_r2scan": 4.26, "share_of_exact_exchange": 0.235, "orbitals_of_the_edges_r2scan": {"valence": {"O 2p": 1.0}, "conduction": {"O 2s": 0.237, "O 2p": 0.009, "Ge 4s": 0.753}}, "gap_eV": {"r²SCAN": 1.0, "HSE06": 2.064, "dielectric-dependent hybrid": 2.621, "that hybrid with spin–orbit coupling": 2.62}, "structure_before_relaxing_A": {"symbols": ["O", "O", "O", "O", "O", "O", "O", "O", "O", "O", "O", "O", "Ge", "Ge", "Ge", "Ge", "Sr", "Sr", "Sr", "Sr"], "cell": [[5.363, 0.0, 0.0], [0.0, 5.363, 0.0], [0.0, 0.0, 7.618757]], "positions": [[1.206675, 1.474825, -0.19046], [3.888175, 1.206675, 0.19046], [1.474825, 4.156325, -0.19046], [4.156325, 3.888175, 0.19046], [0.268163, 0.0, 1.904689], [2.413337, 2.6815, 1.904689], [1.206675, 1.474825, 3.999838], [3.888175, 1.206675, 3.618919], [1.474825, 4.156325, 3.999838], [4.156325, 3.888175, 3.618919], [-0.268163, 0.0, 5.714068], [2.949663, 2.6815, 5.714068], [0.0, 0.0, 0.0], [2.6815, 2.6815, 0.0], [0.0, 0.0, 3.809378], [2.6815, 2.6815, 3.809378], [2.6815, 0.0, 1.904689], [0.0, 2.6815, 1.904689], [2.6815, 0.0, 5.714068], [0.0, 2.6815, 5.714068]]}, "structure_after_relaxing_A": {"symbols": ["O", "O", "O", "O", "O", "O", "O", "O", "O", "O", "O", "O", "Ge", "Ge", "Ge", "Ge", "Sr", "Sr", "Sr", "Sr"], "cell": [[5.363, 0.0, 0.0], [0.0, 5.363, 0.0], [0.0, 0.0, 7.621594]], "positions": [[1.339747, 1.341756, 7.606244], [4.021247, 1.339744, 0.015349], [1.341753, 4.023256, 7.606244], [4.023253, 4.021244, 0.015349], [0.021505, -3.1e-05, 1.905398], [2.659995, 2.681469, 1.905398], [1.339747, 1.341756, 3.826146], [4.021247, 1.339744, 3.795447], [1.341753, 4.023256, 3.826146], [4.023253, 4.021244, 3.795447], [5.341495, 3.1e-05, 5.716195], [2.703005, 2.681531, 5.716195], [-0.0, -0.0, 0.0], [2.6815, 2.6815, 0.0], [-0.0, -0.0, 3.810797], [2.6815, 2.6815, 3.810797], [2.681932, 2.1e-05, 1.905398], [-0.000432, 2.681521, 1.905398], [2.681068, -2.1e-05, 5.716195], [0.000432, 2.681479, 5.716195]]}}, {"material": "LaAlO₃", "is_an_ordered_model_of_an_alloy": false, "strains_along_the_cell_vectors_in_the_plane_percent": [0.0, 0.0], "principal_strains_in_the_plane_percent": [-0.0, -0.0], "strain_along_the_growth_percent": -0.12, "mean_bonds_A": {"Al–O": 1.902}, "mean_B_O_B_angles_degrees": {"in the plane": 171.7, "across the plane": 168.6}, "electronic_permittivity_r2scan": 4.4, "share_of_exact_exchange": 0.227, "orbitals_of_the_edges_r2scan": {"valence": {"O 2p": 0.941, "La 5d": 0.051}, "conduction": {"O 2s": 0.064, "O 2p": 0.017, "La 5d": 0.891, "La 4f": 0.027}}, "gap_eV": {"r²SCAN": 4.238, "HSE06": 5.136, "dielectric-dependent hybrid": 5.679, "that hybrid with spin–orbit coupling": 5.68}, "structure_before_relaxing_A": {"symbols": ["O", "O", "O", "O", "O", "O", "O", "O", "O", "O", "O", "O", "Al", "Al", "Al", "Al", "La", "La", "La", "La"], "cell": [[5.363, 0.0, 0.0], [0.0, 5.363, 0.0], [0.0, 0.0, 7.584]], "positions": [[1.206675, 1.474825, -0.189611], [3.888175, 1.206675, 0.189611], [1.474825, 4.156325, -0.189611], [4.156325, 3.888175, 0.189611], [0.268135, 0.0, 1.896], [2.413365, 2.6815, 1.896], [1.206675, 1.474825, 3.981611], [3.888175, 1.206675, 3.602389], [1.474825, 4.156325, 3.981611], [4.156325, 3.888175, 3.602389], [-0.268135, 0.0, 5.688], [2.949635, 2.6815, 5.688], [0.0, 0.0, 0.0], [2.6815, 2.6815, 0.0], [0.0, 0.0, 3.792], [2.6815, 2.6815, 3.792], [2.6815, 0.0, 1.896], [0.0, 2.6815, 1.896], [2.6815, 0.0, 5.688], [0.0, 2.6815, 5.688]]}, "structure_after_relaxing_A": {"symbols": ["O", "O", "O", "O", "O", "O", "O", "O", "O", "O", "O", "O", "Al", "Al", "Al", "Al", "La", "La", "La", "La"], "cell": [[5.363, 0.0, 0.0], [0.0, 5.363, 0.0], [0.0, 0.0, 7.57505]], "positions": [[1.338779, 1.342792, 7.438268], [4.020279, 1.338708, 0.136782], [1.342721, 4.024292, 7.438268], [4.024221, 4.020208, 0.136782], [0.189403, 0.000193, 1.893763], [2.492097, 2.681693, 1.893763], [1.338779, 1.342792, 3.924307], [4.020279, 1.338708, 3.650743], [1.342721, 4.024292, 3.924307], [4.024221, 4.020208, 3.650743], [5.173597, -0.000193, 5.681288], [2.870903, 2.681307, 5.681288], [0.0, -0.0, 0.0], [2.6815, 2.6815, 0.0], [0.0, -0.0, 3.787525], [2.6815, 2.6815, 3.787525], [2.685952, -0.001027, 1.893763], [-0.004452, 2.680473, 1.893763], [2.677048, 0.001027, 5.681288], [0.004452, 2.682527, 5.681288]]}}], "superlattice": {"thicknesses_A": {"LaAlO₃": 20.8, "SrGeO₃": 24.8}, "atoms_held": [1, 3, 6, 8, 11, 14, 17, 20, 23, 26, 29, 31, 34, 36, 39, 42, 45, 48, 51, 53, 56, 59, 63, 66, 70, 73, 76, 79, 82, 85, 89, 92, 95, 98, 102, 105, 108, 111, 115, 118], "structure_before_relaxing_A": {"symbols": ["O", "O", "O", "O", "O", "O", "O", "O", "O", "O", "O", "O", "O", "O", "O", "O", "O", "O", "O", "O", "O", "O", "O", "O", "O", "O", "O", "O", "O", "O", "O", "O", "O", "Al", "Al", "Al", "Al", "Al", "Al", "Al", "Al", "Al", "Al", "Al", "La", "La", "La", "La", "La", "La", "La", "La", "La", "La", "La", "O", "O", "O", "O", "O", "O", "O", "O", "O", "O", "O", "O", "O", "O", "O", "O", "O", "O", "O", "O", "O", "O", "O", "O", "O", "O", "O", "O", "O", "O", "O", "O", "O", "O", "O", "O", "O", "O", "O", "Ge", "Ge", "Ge", "Ge", "Ge", "Ge", "Ge", "Ge", "Ge", "Ge", "Ge", "Ge", "Ge", "Sr", "Sr", "Sr", "Sr", "Sr", "Sr", "Sr", "Sr", "Sr", "Sr", "Sr", "Sr", "Sr"], "cell": [[5.363, 0.0, 0.0], [0.0, 5.363, 0.0], [0.0, 0.0, 45.601568]], "positions": [[1.338779, 1.342792, 45.464786], [1.338779, 1.342792, 7.438268], [1.338779, 1.342792, 15.013318], [4.020279, 1.338708, 7.711832], [4.020279, 1.338708, 15.286882], [1.342721, 4.024292, 45.464786], [1.342721, 4.024292, 7.438268], [1.342721, 4.024292, 15.013318], [4.024221, 4.020208, 7.711832], [4.024221, 4.020208, 15.286882], [0.189403, 0.000193, 1.893763], [0.189403, 0.000193, 9.468813], [0.189403, 0.000193, 17.043863], [2.492097, 2.681693, 1.893763], [2.492097, 2.681693, 9.468813], [2.492097, 2.681693, 17.043863], [1.338779, 1.342792, 3.924307], [1.338779, 1.342792, 11.499357], [1.338779, 1.342792, 19.074407], [4.020279, 1.338708, 3.650743], [4.020279, 1.338708, 11.225793], [4.020279, 1.338708, 18.800843], [1.342721, 4.024292, 3.924307], [1.342721, 4.024292, 11.499357], [1.342721, 4.024292, 19.074407], [4.024221, 4.020208, 3.650743], [4.024221, 4.020208, 11.225793], [4.024221, 4.020208, 18.800843], [5.173597, 5.362807, 5.681288], [5.173597, 5.362807, 13.256338], [2.870903, 2.681307, 5.681288], [2.870903, 2.681307, 13.256338], [2.870903, 2.681307, 20.831388], [0.0, 0.0, -0.0], [0.0, 0.0, 7.57505], [0.0, 0.0, 15.1501], [2.6815, 2.6815, 7.57505], [2.6815, 2.6815, 15.1501], [0.0, 0.0, 3.787525], [0.0, 0.0, 11.362575], [0.0, 0.0, 18.937625], [2.6815, 2.6815, 3.787525], [2.6815, 2.6815, 11.362575], [2.6815, 2.6815, 18.937625], [2.685952, 5.361973, 1.893763], [2.685952, 5.361973, 9.468813], [2.685952, 5.361973, 17.043863], [5.358548, 2.680473, 1.893763], [5.358548, 2.680473, 9.468813], [5.358548, 2.680473, 17.043863], [2.677048, 0.001027, 5.681288], [2.677048, 0.001027, 13.256338], [0.004452, 2.682527, 5.681288], [0.004452, 2.682527, 13.256338], [0.004452, 2.682527, 20.831388], [1.339747, 1.341756, 22.721436], [1.339747, 1.341756, 30.34303], [1.339747, 1.341756, 37.964624], [4.021247, 1.339744, 22.752135], [4.021247, 1.339744, 30.373729], [4.021247, 1.339744, 37.995323], [4.021247, 1.339744, 0.015349], [1.341753, 4.023256, 22.721436], [1.341753, 4.023256, 30.34303], [1.341753, 4.023256, 37.964624], [4.023253, 4.021244, 22.752135], [4.023253, 4.021244, 30.373729], [4.023253, 4.021244, 37.995323], [4.023253, 4.021244, 0.015349], [0.021505, 5.362969, 24.642184], [0.021505, 5.362969, 32.263778], [0.021505, 5.362969, 39.885372], [2.659995, 2.681469, 24.642184], [2.659995, 2.681469, 32.263778], [2.659995, 2.681469, 39.885372], [1.339747, 1.341756, 26.562932], [1.339747, 1.341756, 34.184526], [1.339747, 1.341756, 41.80612], [4.021247, 1.339744, 26.532233], [4.021247, 1.339744, 34.153827], [4.021247, 1.339744, 41.775421], [1.341753, 4.023256, 26.562932], [1.341753, 4.023256, 34.184526], [1.341753, 4.023256, 41.80612], [4.023253, 4.021244, 26.532233], [4.023253, 4.021244, 34.153827], [4.023253, 4.021244, 41.775421], [5.341495, 3.1e-05, 20.831387], [5.341495, 3.1e-05, 28.452981], [5.341495, 3.1e-05, 36.074575], [5.341495, 3.1e-05, 43.696169], [2.703005, 2.681531, 28.452981], [2.703005, 2.681531, 36.074575], [2.703005, 2.681531, 43.696169], [0.0, 0.0, 22.736786], [0.0, 0.0, 30.35838], [0.0, 0.0, 37.979974], [2.6815, 2.6815, 22.736786], [2.6815, 2.6815, 30.35838], [2.6815, 2.6815, 37.979974], [2.6815, 2.6815, 0.0], [0.0, 0.0, 26.547583], [0.0, 0.0, 34.169177], [0.0, 0.0, 41.790771], [2.6815, 2.6815, 26.547583], [2.6815, 2.6815, 34.169177], [2.6815, 2.6815, 41.790771], [2.681932, 2.1e-05, 24.642184], [2.681932, 2.1e-05, 32.263778], [2.681932, 2.1e-05, 39.885372], [5.362568, 2.681521, 24.642184], [5.362568, 2.681521, 32.263778], [5.362568, 2.681521, 39.885372], [2.681068, 5.362979, 20.831387], [2.681068, 5.362979, 28.452981], [2.681068, 5.362979, 36.074575], [2.681068, 5.362979, 43.696169], [0.000432, 2.681479, 28.452981], [0.000432, 2.681479, 36.074575], [0.000432, 2.681479, 43.696169]]}, "structure_after_relaxing_A": {"symbols": ["O", "O", "O", "O", "O", "O", "O", "O", "O", "O", "O", "O", "O", "O", "O", "O", "O", "O", "O", "O", "O", "O", "O", "O", "O", "O", "O", "O", "O", "O", "O", "O", "O", "Al", "Al", "Al", "Al", "Al", "Al", "Al", "Al", "Al", "Al", "Al", "La", "La", "La", "La", "La", "La", "La", "La", "La", "La", "La", "O", "O", "O", "O", "O", "O", "O", "O", "O", "O", "O", "O", "O", "O", "O", "O", "O", "O", "O", "O", "O", "O", "O", "O", "O", "O", "O", "O", "O", "O", "O", "O", "O", "O", "O", "O", "O", "O", "O", "Ge", "Ge", "Ge", "Ge", "Ge", "Ge", "Ge", "Ge", "Ge", "Ge", "Ge", "Ge", "Ge", "Sr", "Sr", "Sr", "Sr", "Sr", "Sr", "Sr", "Sr", "Sr", "Sr", "Sr", "Sr", "Sr"], "cell": [[5.363, 0.0, 0.0], [0.0, 5.363, 0.0], [0.0, 0.0, 45.601568]], "positions": [[1.361523, 1.33862, 45.588071], [1.338779, 1.342792, 7.438268], [1.340903, 1.340791, 15.023979], [4.020279, 1.338708, 7.711832], [4.020891, 1.339716, 15.269286], [1.340966, 4.000953, 45.587669], [1.342721, 4.024292, 7.438268], [1.339732, 4.021788, 15.024133], [4.024221, 4.020208, 7.711832], [4.019449, 4.025497, 15.269426], [0.114286, -0.000867, 1.882322], [0.189403, 0.000193, 9.468813], [0.150433, 0.000537, 17.03891], [2.561423, 2.680856, 1.891474], [2.492097, 2.681693, 9.468813], [2.537792, 2.681676, 17.038616], [1.335253, 1.349149, 3.889877], [1.338779, 1.342792, 11.499357], [1.321659, 1.359452, 19.013634], [4.012526, 1.335615, 3.683017], [4.020279, 1.338708, 11.225793], [4.034428, 1.354002, 18.85114], [1.348711, 4.026811, 3.890234], [1.342721, 4.024292, 11.499357], [1.321137, 4.00382, 19.013303], [4.02601, 4.01317, 3.683196], [4.024221, 4.020208, 11.225793], [4.033876, 4.010397, 18.850752], [5.191564, 5.362777, 5.679657], [5.173597, 5.362807, 13.256338], [2.85269, 2.681112, 5.686323], [2.870903, 2.681307, 13.256338], [2.787315, 2.682011, 20.882117], [0.011742, -0.001904, -0.038222], [0.0, 0.0, 7.57505], [-0.007004, 0.000458, 15.149572], [2.6815, 2.6815, 7.57505], [2.688448, 2.681891, 15.149591], [-0.011729, -0.000247, 3.781862], [0.0, 0.0, 11.362575], [0.011144, 0.000405, 18.924868], [2.692521, 2.681331, 3.807279], [2.6815, 2.6815, 11.362575], [2.666627, 2.68188, 18.924167], [2.67274, 5.362364, 1.8913], [2.685952, 5.361973, 9.468813], [2.684512, 5.363404, 17.060668], [5.358831, 2.680616, 1.891355], [5.358548, 2.680473, 9.468813], [5.362016, 2.681912, 17.041472], [2.677255, 0.001095, 5.68292], [2.677048, 0.001027, 13.256338], [0.00527, 2.682599, 5.683122], [0.004452, 2.682527, 13.256338], [-0.000304, 2.681919, 20.75904], [1.326545, 1.358154, 22.668306], [1.339747, 1.341756, 30.34303], [1.341036, 1.339276, 37.953661], [4.035147, 1.351555, 22.795237], [4.021247, 1.339744, 30.373729], [4.023115, 1.34048, 37.998156], [4.020585, 1.359487, 0.115556], [1.328773, 4.007379, 22.668657], [1.341753, 4.023256, 30.34303], [1.339849, 4.021544, 37.953622], [4.037599, 4.009241, 22.795589], [4.023253, 4.021244, 30.373729], [4.022109, 4.022541, 37.998135], [4.002472, 4.018794, 0.115259], [0.069664, 5.363318, 24.644574], [0.021505, 5.362969, 32.263778], [0.040799, 5.362056, 39.887821], [2.619468, 2.681566, 24.64519], [2.659995, 2.681469, 32.263778], [2.640291, 2.680668, 39.873694], [1.342859, 1.340534, 26.582027], [1.339747, 1.341756, 34.184526], [1.342639, 1.346226, 41.822983], [4.022958, 1.339474, 26.511982], [4.021247, 1.339744, 34.153827], [4.015596, 1.340259, 41.746442], [1.343234, 4.02294, 26.581934], [1.341753, 4.023256, 34.184526], [1.348014, 4.019403, 41.823065], [4.02344, 4.023171, 26.511973], [4.023253, 4.021244, 34.153827], [4.021732, 4.013905, 41.746567], [5.277314, -1.2e-05, 20.883066], [5.330074, 1.9e-05, 28.452041], [5.341495, 3.1e-05, 36.074575], [5.301241, -0.000988, 43.676864], [2.716498, 2.681535, 28.451977], [2.703005, 2.681531, 36.074575], [2.753954, 2.680371, 43.68433], [-0.007632, 0.000142, 22.740478], [0.0, 0.0, 30.35838], [0.002012, -0.000524, 37.984612], [2.69022, 2.681679, 22.740733], [2.6815, 2.6815, 30.35838], [2.679516, 2.680989, 37.979112], [2.669292, 2.679801, -0.033876], [0.005461, 4.9e-05, 26.551252], [0.0, 0.0, 34.169177], [-0.004809, -0.001424, 41.80804], [2.679554, 2.681522, 26.551274], [2.6815, 2.6815, 34.169177], [2.686109, 2.680085, 41.773914], [2.684443, -1.1e-05, 24.649228], [2.681932, 2.1e-05, 32.263778], [2.681479, -0.001125, 39.881253], [5.364637, 2.681499, 24.656301], [5.362568, 2.681521, 32.263778], [5.363235, 2.680368, 39.881227], [2.675571, 5.36342, 20.789716], [2.682985, 5.363066, 28.458716], [2.681068, 5.362979, 36.074575], [2.679058, 5.360743, 43.672826], [0.000335, 2.68157, 28.459513], [0.000432, 2.681479, 36.074575], [0.00454, 2.679189, 43.672858]]}}, "run_times": ["r²SCAN relaxation of a strained layer in the DFT code, 4 runs (20 atoms): 16 to 27 s each on 16 vCPUs (AMD EPYC).", "r²SCAN bands and permittivity of a strained layer in the DFT code, 2 runs (20 atoms): 50 to 68 s each on 16 vCPUs (AMD EPYC).", "r²SCAN, HSE06, dielectric-dependent hybrid and spin–orbit levels of a strained layer in the DFT code, 2 runs (20 atoms): 105 to 230 s each on 16 vCPUs (AMD EPYC, Intel Xeon).", "r²SCAN relaxation of the superlattice (120 atoms): 226 s on 16 vCPUs (Intel Xeon)."]}